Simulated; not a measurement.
{"material": "P6/mmm LaGa₂(0001) on P6/mmm YGa₂(0001)", "family": "joints between two conductors", "design": {"substrate": "YGa2", "film": "LaGa2", "fit": 1}, "method": "One abrupt interface between two stoichiometric slabs in vacuum, at 0 K, with the film strained to the substrate. Indices are on the axes of each space group's standard setting. Each crystal was relaxed beforehand in r²SCAN+rVV10 in VASP. The learned potential PET-MAD ranked its faces and endings, and with D3 chose the arrangement, and but for magnetic metals and some other magnets set the film's thinning and inner displacements and each slab's far face, which DFT holds as they are. r²SCAN+rVV10 in our DFT code (PAW, 480 eV, dipole correction) relaxed up to 6 Å on each side of the interface, and the same atoms of each slab alone, for up to three pairs of endings. The values are those of the pair with the highest work of separation less the cost of its two cuts, which is the potential's less what the bare slabs gain in DFT.", "check_against_measurements": {"summary": "The works were compared with published values for 30 pairs. The 6 pairs of solid elements, whose values rest on estimated surface energies, were 0.27 J/m² off (root mean square), but the 24 of a metal on a carbide, nitride or boride, mostly measured as liquid drops and then raised by 28% (the median by which the solid metals' calculated surface energies exceed their liquids' measured surface tensions), were 1.3 J/m² too high on average, and their differences hardly beat predicting none (1.15 against 1.26 J/m²). The work functions of 41 faces, nearly all of elements, were 0.31 eV off, and 0.11 eV too low on average. Works between other compounds, and the distance, are unchecked. About a fifth of the library was added after this comparison: most of its magnets, ordered alloys and semimetals, every crystal of over 24 atoms, and those with Pr, Nd or a noble gas.", "properties": {"work of separation": {"bar": "missed, with an error in a change of 1.18 J/m², against a bar of 0.45 and 1.44 for predicting no change", "least_change_taken_as_resolved": "1.45 J/m²"}, "contact potential": {"bar": "missed, with an error in a change of 0.41 eV, against a bar of 0.30 and 0.82 for predicting no change", "least_change_taken_as_resolved": "0.45 eV"}}}, "warnings": ["Nothing tests how far the two crystals would react in time, or whether this interface could be grown. Other faces, endings or oxygen contents can give very different values."], "substrate": {"formula": "YGa2", "space_group": "P6/mmm", "lattice_lengths_A": [4.164, 4.164, 4.111], "face": "(0001)", "cells_in_the_ending": 1, "outer_planes_before_relaxing": "Y, Ga₂ at 2.1 Å", "on_the_relaxed_bare_face": "each element's outermost atom lies at a depth of 0.0 Å for Y and 1.9 Å for Ga", "bare_work_function_eV": 3.75}, "film": {"formula": "LaGa2", "space_group": "P6/mmm", "lattice_lengths_A": [4.283, 4.283, 4.457], "face": "(0001)", "cells_in_the_ending": 1, "outer_planes_before_relaxing": "Ga₂, La at 2.2 Å", "on_the_relaxed_bare_face": "each element's outermost atom lies at a depth of 0.0 Å for Ga and 2.0 Å for La", "note": "The lattice lengths are the unstrained crystal's, and the bare levels the strained film's.", "bare_work_function_eV": 4.46}, "fit": "1 cell of LaGa₂(0001) on 1 of YGa₂(0001), with [2-1-10] along [11-20], in 15.0 Å² and 18 atoms; the film is strained by −2.8% and −2.8% in the plane and +2.9% along its normal", "values": {"work_of_separation_J_per_m2": 3.59, "shortest_distance_across_A": 3.14, "contact_potential_eV": 0.71}, "standard_errors": {}, "definitions": {"work_of_separation_J_per_m2": "The energy to part the interface into two relaxed slabs, with the film still strained.", "shortest_distance_across_A": "The shortest distance between an atom of the substrate and one of the film.", "contact_potential_eV": "The film's work function less the substrate's, on the bare faces that join."}, "search": ["the learned potential PET-MAD, with D3's dispersion, relaxed 32 placings of 4 pairs of endings, and has a work of separation of 3.55 J/m² for this one", "YGa₂ ends, before relaxing and in one cell of its face, in Y, Ga₂ at 2.1 Å", "LaGa₂ ends, before relaxing and in one cell of its face, in Ga₂, La at 2.2 Å"], "other_endings": ["in the same DFT with YGa₂ ending in Ga₂, Y at 2.1 Å and LaGa₂ ending in La, Ga₂ at 2.2 Å, which ranks 0.38 J/m² behind: contact potential −1.08 eV and work of separation 3.22 J/m², with a bare work function of 4.37 eV for YGa₂, a bare work function of 3.29 eV for LaGa₂ and La–Ga nearest across (its joined cell's furthest atom, of Ga, moved 0.07 Å)", "in the same DFT with YGa₂ ending in Ga₂, Y at 2.1 Å, which ranks 1.49 J/m² behind: contact potential +0.09 eV and work of separation 2.10 J/m², with a bare work function of 4.37 eV for YGa₂ and Ga–Ga nearest across (its joined cell's furthest atom, of Ga, moved 0.18 Å)"], "bonding": "shortest distance across 3.14 Å (Ga–Y, the film's atom first); contacts within 1.17 times their covalent radii and 0.7 Å of both atoms' shortest: Ga–Y 40.0 per nm² at 3.14–3.21 Å", "structure": {"cell_A": [[4.164, 0.0, 0.0], [-2.082, 3.606, 0.0], [0.0, 0.0, 38.4]], "symbols": "Ga Ga Y Ga Ga Y Ga Ga Y La Ga Ga La Ga Ga La Ga Ga", "substrate_atoms": 9, "positions_from_the_learned_potential_A": [[-0.0, 2.4, 7.66], [2.08, 1.2, 7.65], [2.08, 3.6, 9.47], [-0.0, 2.4, 11.52], [2.08, 1.2, 11.51], [2.08, 3.6, 13.52], [-0.0, 2.4, 15.65], [2.08, 1.2, 15.47], [-2.08, 3.61, 17.6], [4.16, 0.0, 30.75], [-0.0, 2.4, 28.71], [2.08, 1.2, 28.74], [0.0, 0.0, 26.37], [-0.0, 2.41, 24.14], [2.08, 1.2, 24.14], [0.0, 0.0, 21.89], [0.0, 2.4, 19.46], [2.08, 1.2, 19.72]], "relaxed_positions_A": [[-0.0, 2.4, 7.66], [2.08, 1.2, 7.65], [2.08, 3.6, 9.47], [-0.0, 2.4, 11.52], [2.08, 1.2, 11.51], [2.08, 3.6, 13.52], [-0.0, 2.4, 15.59], [2.08, 1.2, 15.56], [-2.08, 3.61, 17.6], [4.16, 0.0, 30.81], [0.0, 2.4, 28.78], [2.08, 1.2, 28.81], [0.01, 0.0, 26.43], [-0.0, 2.41, 24.21], [2.08, 1.2, 24.21], [-0.0, 0.0, 21.91], [-0.0, 2.41, 19.73], [2.08, 1.2, 19.62]], "largest_force_eV_per_A": 0.068}, "run_times": ["structure search with the learned potential PET-MAD and D3 (18 atoms): 68 s on 16 vCPUs (AMD EPYC).", "r²SCAN+rVV10 relaxation of a slab in our DFT code, 2 runs (18 atoms): 48 to 98 s each on 16 vCPUs (AMD EPYC).", "r²SCAN+rVV10 single point of a slab in our DFT code, 2 runs (18 atoms): 44 to 70 s each on 16 vCPUs (AMD EPYC, Intel Xeon).", "r²SCAN+rVV10 relaxation of a slab in our DFT code, 5 runs (9 to 18 atoms): 37 to 144 s each on 16 vCPUs (AMD EPYC).", "r²SCAN+rVV10 single point of a slab in our DFT code, 5 runs (9 to 18 atoms): 32 to 117 s each on 16 vCPUs (AMD EPYC)."]}